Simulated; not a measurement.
{"formula": "Ta2NbCr", "space_group": "P4/mmm", "property": "relaxed structure and formation energy", "method": {"name": "r²SCAN", "program": "dft", "known_error": "On magnetic metals in our tests, it missed measured formation enthalpies by 0.08 eV per atom and volumes by 2% on average. Its competing phases and elements may have used any of our builds. Put on one zero, their energies agreed within 0.13 meV per atom in nine of ten, but about one magnetic run in fifty ended in another state."}, "notes": ["A learned potential took the relaxation's first steps, and DFT finished it. No distortion of lower symmetry was looked for, except any that an order of spins or orbitals brings, so the crystal may be unstable against one.", "The values with spin–orbit coupling rest on a further run, with no atom moved and the spins started along c. All the others leave it out.", "The hull is built from a list of measured and predicted phases of these elements, in the same method. Most of those were relaxed by a learned potential and then loosely by DFT, which in a few left the potential's cell as it was.", "In our tests the cohesive energies of 22 transition metals missed by 0.4 eV per atom on average, and a compound carries its elements' errors in proportion.", "The states at the Fermi level are averaged over about 0.1 eV.", "The formation energy is relative to bcc Ta, bcc Nb and antiferromagnetic bcc Cr.", "Our list of phases has no other structure of this formula, so none was compared.", "r²SCAN puts the magnetic metals Cr, Fe and Co too low in energy beside many of their compounds, so one that has been made can seem unstable, most of all where that element is among its competing phases. In our tests, the formation energies of CoSb, Co₂P, Zr₂Co, HfCo₂, FeGe, FeSi and Cr₃Si lay about 0.1 to 0.2 eV per atom above measured ones, but those of Pt's alloys with Cr or Fe (CrPt₃, FePt, FePt₃ and Fe₃Pt) lay about as far below.", "r²SCAN can give a metal moments that are too large, or that the real one lacks, and can choose the wrong order."], "caution": "Some of these results are doubtful; see the notes after them.", "structure": {"cell": {"a": 3.17, "c": 6.531}, "sites": [["Ta", "2g", 0, 0, 0.269], ["Nb", "1c", 0.5, 0.5, 0], ["Cr", "1d", 0.5, 0.5, 0.5]], "relaxed_in": "r²SCAN", "before_relaxation": {"source": "a calculated one from the Alexandria database", "space_group": "P4/mmm", "cell": {"a": 3.181, "c": 6.557}, "sites": [["Ta", "2g", 0, 0, 0.2687], ["Nb", "1c", 0.5, 0.5, 0], ["Cr", "1d", 0.5, 0.5, 0.5]]}}, "values": {"formation_energy_eV_per_atom": 0.083, "energy_above_hull_meV_per_atom": 89, "cohesive_energy_eV_per_atom": 6.37, "band_gap_eV": 0.0, "states_at_fermi_level_per_eV_per_atom": 1.11, "unenhanced_sommerfeld_coefficient_mJ_per_K2_per_mol_of_atoms": 2.62, "density_g_per_cm3": 12.82, "volume_Å3_per_atom": 16.41, "magnetic_order": "antiferromagnetic", "kind_of_order_is_decided_in_this_method": false, "net_moment_μB_per_formula_unit": 0.0, "formation_energy_with_spin_orbit_eV_per_atom": 0.075, "band_gap_with_spin_orbit_eV": 0.0, "states_at_fermi_level_with_spin_orbit_per_eV_per_atom": 1.12, "dimensions_of_bonding": 3, "is_polar": false, "nearest_neighbours_Å": {"Ta–Cr": 2.7, "Ta–Nb": 2.85}, "neighbours": {"Ta": "4 Cr at 2.70 Å, 4 Nb at 2.85 Å and 6 Ta (1 at 3.02, 4 at 3.17 and 1 at 3.51 Å)", "Nb": "8 Ta at 2.85 Å, 4 Nb at 3.17 Å and 2 Cr at 3.27 Å", "Cr": "8 Ta at 2.70 Å, 4 Cr at 3.17 Å and 2 Nb at 3.27 Å"}, "lowest_mixture_of_other_formulas": [{"formula": "Ta2Nb3", "space_group": "C2/m", "share_of_atoms": 0.417, "formation_energy_eV_per_atom": -0.005, "structure_is_by_analogy": true}, {"formula": "Ta", "space_group": "P-42_1m", "share_of_atoms": 0.333, "formation_energy_eV_per_atom": -0.01, "lies_below_the_elements_reference": true, "structure_is_from": "the Materials Project"}, {"formula": "Cr", "share_of_atoms": 0.25}], "energy_above_that_mixture_meV_per_atom": 89}, "notes_on_the_results": {"notes": ["The magnetic order is undecided, since the lowest states are too close to rank with confidence."]}, "run_times": {"relaxation_and_ground_state": ["The learned potential PET-OMat, first guess at the structure, which DFT may not use (4 atoms): 11 s on 4 vCPUs (AMD EPYC).", "r²SCAN single point, 15 runs: from 6 s (4 atoms, 486 k-points, light settings) to 40 s (16 atoms, 128 k-points, spin-polarised, light settings) on 4 vCPUs (Intel Xeon), summing to 4.8 min.", "r²SCAN single point, 2 runs (spin-polarised): 18 s (16 atoms, 128 k-points, light settings) and 22 s (8 atoms, 1,734 k-points) on 16 vCPUs (Intel Xeon).", "r²SCAN relaxation, 2 runs (4 atoms, spin-polarised, 6 steps): 26 s (576 k-points) and 32 s (486 k-points) on 4 vCPUs (Intel Xeon).", "r²SCAN relaxation, 7 runs (spin-polarised): from 10 s (8 atoms, 288 k-points, 4 steps) to 32 s (4 atoms, 3,468 k-points, 5 steps) on 16 vCPUs, summing to 2.2 min.", "r²SCAN single point, 2 runs (8 atoms, spin-polarised, light settings): 30 s (243 k-points) and 42 s (256 k-points) on 4 vCPUs (Intel Xeon).", "r²SCAN single point (16 atoms, 128 k-points, spin-polarised, light settings): 38 s on 16 vCPUs (Intel Xeon).", "r²SCAN single point with band energies (8 atoms, 1,734 k-points, bands at 175 k-points, spin-polarised): 24 s on 16 vCPUs (Intel Xeon).", "r²SCAN single point with density of states (8 atoms, 243 k-points, 1,944-point k-mesh for the density of states, spin-polarised): 9 s on 16 vCPUs (AMD EPYC).", "r²SCAN+SOC single point with density of states (8 atoms, 243 k-points, 1,944-point k-mesh for the density of states): 65 s on 16 vCPUs (Intel Xeon).", "Together these used 1.9 vCPU-hours."]}}